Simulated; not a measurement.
{"formula": "VRh4Ga3", "space_group": "P4/mmm", "property": "magnetic moments under pressure", "method": {"name": "r²SCAN, from cells of slightly less and more volume with the shape and atoms relaxed, at 0 K", "program": "dft", "known_error": "In our tests of r²SCAN on three strongly magnetic metals, the net moment's fall with pressure was within 12% of the measured one in two of them, but three times too small in YFe₂, and in 29 crystals whose d ln m/d ln V was 1 or more, another meta-GGA found no magnetic order in half, and typically differed by a factor of two in the rest."}, "notes": ["The remaining notes are on the crystal's structure and ground state.", "r²SCAN can give a metal moments that are too large, or that the real one lacks, and can choose the wrong order."], "structure": {"cell": {"a": 4.24, "c": 6.073}, "sites": [["V", "1a", 0, 0, 0], ["Rh", "4i", 0, 0.5, 0.2558], ["Ga", "1b", 0, 0, 0.5], ["Ga", "1c", 0.5, 0.5, 0], ["Ga", "1d", 0.5, 0.5, 0.5]], "relaxed_in": "r²SCAN", "starting_structure": "a calculated one from the Alexandria database"}, "values": {"log_moment_slope_with_log_volume": 0.77, "hydrostatic_bulk_modulus_GPa": 209}, "ground_state": {"method": "r²SCAN", "program": "dft", "energy_above_hull_meV_per_atom": 10, "magnetic_order": "antiferromagnetic"}, "notes_on_the_results": {"notes": ["With 2% less and more volume (steps of 0.02 in ln V), and the shape and atoms relaxed, in the same magnetic order, the pressure changes by +4.39 and −3.98 GPa, which is a bulk modulus of 209 GPa. Each 1% of volume changes a by 0.34% and c by 0.32%.", "The integral of the spin density's size, which is 0.28 μB per atom, changes by −1.57% when squeezed and by +1.53% when stretched, so d ln m/d ln V is 0.77."]}, "run_times": {"this_property": ["r²SCAN relaxation in a fixed cell, 5 runs (16 atoms, 392 k-points, spin-polarised): from 28 s (1 step) to 48 s (3 steps) on 16 vCPUs (Intel Xeon), summing to 3.2 min."]}}